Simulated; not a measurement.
{"formula": "Ho2Si4CN6", "space_group": "P2_1/c", "property": "point defect", "of": {"defect": "O on N's site", "site": ["N", "4e", 0.2561, 0.5348, 0.7769]}, "method": {"name": "r²SCAN supercell at one k-point, searched from several starting structures in PBEsol, corrected for its size, and set against HSE06's band edges", "program": "VASP 6.6.1, with our DFT code for the band edges and the permittivity, and pydefect 0.10.1 for the correction"}, "notes": ["Aligned by the mean electrostatic potential, HSE06's valence-band top lies 0.59 eV below r²SCAN's, and its conduction-band bottom 0.17 eV above r²SCAN's, whose gap is 3.67 eV with the supercell's settings. The 4f electrons of Ho are held in the core, so any band edge, level or trapping that they would bring is left out. Unless it is said below, a deep level stays put while those edges move, so its depth changes by that edge's shift.", "The remaining notes are on the crystal's structure and ground state.", "Ho is calculated as trivalent, with its 4f electrons held in the core, so their moment and levels are left out. Its PAW file is pslibrary's, regenerated with an added f projector that was set by agreement with VASP.", "The gap in r²SCAN is usually too narrow, but the 4f levels that are left out, above all Pr's and Tb's, can really lie inside a wide gap, and make the real one narrower still."], "caution": "Some of these results are doubtful; see the notes after them.", "values": {"host_band_gap_eV": 4.42, "stable_charges": [1, -1], "transition_levels": [{"charges": "+1/-1", "above_valence_band_eV": 3.51, "below_conduction_band_eV": 0.91}], "formation_energy_with_fermi_level_at_valence_band_top_eV": {"+1": -2.09, "-1": 4.93}, "formation_energy_with_fermi_level_in_mid_gap_eV": 0.12, "growth_for_these_energies": {"favours_the_defect": "most", "chemical_potentials_from_elements_at_0_K_eV": {"O": -5.08, "N": -2.25}, "in_equilibrium_with": ["elemental Si", "solid SiC from the Materials Project", "solid Ho₂O₃ from the Materials Project", "solid Si₃N₄ from the Materials Project"]}}, "structure": {"cell": {"a": 5.901, "b": 9.9, "c": 11.839, "beta": 119.6}, "sites": [["Ho", "4e", 0.1552, 0.0877, 0.4175], ["Ho", "4e", 0.1707, 0.0669, 0.9057], ["Si", "4e", 0.1786, 0.2269, 0.6589], ["Si", "4e", 0.2974, 0.7046, 0.8234], ["Si", "4e", 0.3354, 0.7124, 0.5792], ["Si", "4e", 0.4957, 0.521, 0.2502], ["C", "4e", 0.475, 0.7089, 0.247], ["N", "4e", 0.0056, 0.2099, 0.0014], ["N", "4e", 0.021, 0.2388, 0.2466], ["N", "4e", 0.2023, 0.0532, 0.6362], ["N", "4e", 0.2561, 0.5348, 0.7769], ["N", "4e", 0.4409, 0.5445, 0.6009], ["N", "4e", 0.4598, 0.7126, 0.9902]], "relaxed_in": "r²SCAN", "starting_structure": "a calculated one from the Materials Project"}, "ground_state": {"method": "r²SCAN", "program": "our DFT code", "energy_above_hull_meV_per_atom": 0, "magnetic_order_without_4f_moments": "none"}, "notes_on_the_results": {"notes": ["Charges from +1 to −1 were calculated, in a supercell of 104 atoms whose images lie 11.5 Å apart. There, at one mean-value k-point, away from Γ, VASP relaxed 13 defect structures with PBEsol, and then, with r²SCAN, the best at each charge that the defect held. A relaxation stops, often at its first step in the second functional, once it is predicted to gain under 4 meV more in the first or 8 meV in the second, and that gain is counted. One that runs out of steps may have up to 50 meV left. The size correction (after Kumagai and Oba) uses a static permittivity of 14.0 to 18.9 by axis. Of three sites it is on the one that is lowest at a charge of +1, by 0.12 and 0.20 eV in PBEsol. Its other charges were started only there, and on another site its levels may differ. Of the six sites that N has, only three were calculated.", "The level (+1/−1) takes more than one electron at once (negative U), and there the charge 0 lies 0.46 eV higher with its electron self-trapped (and its self-interaction taken out).", "At a charge of +1, it has 2 Si at 1.76 Å and 2 Ho at 2.50 Å, where N had 2 Si at 1.74 Å and 2 Ho at 2.36 to 2.40 Å. At a charge of −1, it has 1 Si at 1.64 Å and 2 Ho at 2.25 Å, where N had 2 Si at 1.74 Å and 2 Ho at 2.36 to 2.40 Å (of which 1 Si is now 2.86 Å away), and lies 0.3 Å off the site, and one Si atom has moved 0.8 Å away from the defect's site.", "The following capture's numbers are only for information, and aren't settled, since one of its two states is never stable. At a charge of 0 the defect can capture a hole from the valence-band top, which frees 3.97 eV. The atoms then move, by 3.1 amu^½ Å in mass-weighted distance, and give 0.76 eV to phonons, so the emission peaks at 3.21 eV. Of that relaxation, 0.22 eV is the correction for the cell's size, mostly for the ions' polarisation beyond it. The motion and its forces are only those within the cell. By the forces that set off that motion, the phonons' mean energy is 60 meV, and so the Huang–Rhys factor is 13. That makes the band 0.50 eV wide at half its height in the cold, and 0.55 eV at 300 K. The two states' parabolas cross 3.4 eV up, which is the classical barrier to capture without light. Any error in HSE06's gap passes into these energies. This capture is at the level (+1/0), 3.97 eV above the valence-band top and 0.46 eV below the conduction-band bottom. That isn't among the levels above, since the state at a charge of 0 misses being stable by 0.46 eV where it comes nearest. In that state the electron traps itself. It is shared by two Ho, which close from 3.77 to 3.60 Å and hold 41% and 30% of its orbital.", "With the Fermi level at the valence-band top, the formation energy is 1.88 eV at a charge of 0. By these runs that charge is never stable.", "N₂ and O₂ are taken as no richer than at 1000 K and 1 bar, and all else is at 0 K. With the Fermi level less than 2.09 eV above the valence-band top its energy is below zero, so it would form until it had pushed the Fermi level back.", "Only the nearest neighbours are listed, so longer bonds may be left out. HSE06 often makes so wide a gap too narrow, by a few tenths of an eV or, in the widest, by over 2 eV, so levels may lie further from one edge or both than is given, and one just inside the true gap may be missed. The edges' error also passes into the formation energies of charged states, and of those with a shallow or localised carrier."], "on_the_method": {"known_error": "Twenty donors' levels were 0.15 eV from measured ones on average, but the seven deeper than 0.1 eV were 0.4 off and the worst 1.4; formation energies were 0.5 eV off for Schottky and Frenkel pairs, nearly all in halides, and a like calculation of neutral oxygen vacancies was 0.8 eV off."}}, "run_times": {"this_property": ["Our DFT code, r²SCAN single point (52 atoms, 16 k-points): 12 s on 16 vCPUs (Intel Xeon).", "Our DFT code, HSE06 single point with band energies (52 atoms, 8 k-points, bands at 2 k-points): 5.1 min on 16 vCPUs (Intel Xeon).", "Our DFT code, r²SCAN single point with band energies (52 atoms, 45 k-points, bands at 4 k-points): 22 s on 16 vCPUs (Intel Xeon).", "Our DFT code, r²SCAN DFPT Γ-point phonons, permittivity and Born charges with their ground state (52 atoms, 16 k-points, 72-point k-mesh for the field's response in a reduced basis): 91 min on 16 vCPUs (Intel Xeon).", "pydefect, finite-size charge corrections, 18 runs: 2 to 3 s each on 4 vCPUs (AMD EPYC), summing to 44 s.", "Its runs, timed or not, include those on the perfect crystal, and any on an element, but not those behind its hull of competing phases."]}}